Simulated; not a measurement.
{"formula": "Au3InGaSb", "space_group": "P2_1/m", "property": "relaxed structure and formation energy", "method": {"name": "r²SCAN", "program": "dft", "known_error": "On alloys and other crystals with few anions or none in our tests, it missed measured formation enthalpies by 0.05 eV per atom and volumes by 1.5% on average. Its competing phases and elements may have used any of our builds. Put on one zero, their energies agreed within 0.13 meV per atom in nine of ten, but about one magnetic run in fifty ended in another state."}, "notes": ["A learned potential took the relaxation's first steps, and DFT finished it. No distortion of lower symmetry was looked for, except any that an order of spins or orbitals brings, so the crystal may be unstable against one.", "The values with spin–orbit coupling rest on a further run, with no atom moved. All the others leave it out.", "The hull is built from a list of measured and predicted phases of these elements, in the same method. Most of those were relaxed by a learned potential and then loosely by DFT, which in a few left the potential's cell as it was.", "In our tests the cohesive energies of 22 transition metals missed by 0.4 eV per atom on average, and a compound carries its elements' errors in proportion.", "The states at the Fermi level are averaged over about 0.1 eV.", "A label such as Au1 counts that element's sites, in the structure's order.", "Our list of phases has no other structure of this formula, so none was compared."], "values": {"formation_energy_eV_per_atom": -0.129, "energy_above_hull_meV_per_atom": 57, "cohesive_energy_eV_per_atom": 3.14, "band_gap_eV": 0.0, "states_at_fermi_level_per_eV_per_atom": 0.37, "unenhanced_sommerfeld_coefficient_mJ_per_K2_per_mol_of_atoms": 0.86, "density_g_per_cm3": 12.05, "volume_Å3_per_atom": 20.61, "magnetic_order": "none", "formation_energy_with_spin_orbit_eV_per_atom": -0.135, "band_gap_with_spin_orbit_eV": 0.0, "states_at_fermi_level_with_spin_orbit_per_eV_per_atom": 0.37, "dimensions_of_bonding": 3, "is_polar": false, "nearest_neighbours_Å": {"Au–Ga": 2.62, "Au–Sb": 2.79, "Au–In": 2.81}, "neighbours": {"Au1": "3 Ga (1 at 2.62 and 2 at 2.64 Å), 1 In at 2.94 Å, 2 Sb at 2.94 Å and 2 Au at 2.98 Å", "Au2": "2 Ga at 2.65 Å, 1 Sb at 2.79 Å, 2 Au at 2.85 Å and 3 In (2 at 2.98 and 1 at 3.01 Å)", "Au3": "3 In (1 at 2.81 and 2 at 2.87 Å), 3 Sb (2 at 2.85 and 1 at 3.19 Å) and 2 Au at 2.98 Å", "In": "7 Au at 2.81 to 3.01 Å", "Ga": "5 Au (1 at 2.62, 2 at 2.64 and 2 at 2.65 Å), 2 Ga at 3.31 Å and 2 Sb at 3.38 Å", "Sb": "6 Au at 2.79 to 3.19 Å and 2 Ga at 3.38 Å"}, "shortest_distances_of_other_pairs_Å": {"In–Sb": 3.62, "In–Ga": 3.76, "Sb–Sb": 3.81, "In–In": 3.83}, "lowest_mixture_of_other_formulas": [{"formula": "Au3Ga2", "space_group": "Pnma", "share_of_atoms": 0.417, "formation_energy_eV_per_atom": -0.187, "structure_is_from": "Alexandria"}, {"formula": "AuIn", "space_group": "Cmcm", "share_of_atoms": 0.333, "formation_energy_eV_per_atom": -0.28, "structure_is_from": "our own calculations"}, {"formula": "AuSb2", "space_group": "Pa-3", "share_of_atoms": 0.25, "formation_energy_eV_per_atom": -0.059, "structure_is_from": "the Materials Project"}], "energy_above_that_mixture_meV_per_atom": 57}, "structure": {"cell": {"a": 7.828, "b": 3.892, "c": 8.144, "beta": 94.62}, "sites": [["Au", "2e", 0.1006, 0.25, 0.2071], ["Au", "2e", 0.3824, 0.25, 0.9306], ["Au", "2e", 0.7361, 0.25, 0.5519], ["In", "2e", 0.4714, 0.25, 0.297], ["Ga", "2e", 0.8287, 0.25, 0.9965], ["Sb", "2e", 0.1368, 0.25, 0.6634]], "relaxed_in": "r²SCAN", "before_relaxation": {"source": "a calculated one from the Alexandria database", "space_group": "P2_1/m", "cell": {"a": 7.946, "b": 3.86, "c": 8.361, "beta": 95.22}, "sites": [["Au", "2e", 0.1058, 0.25, 0.2076], ["Au", "2e", 0.3834, 0.25, 0.9267], ["Au", "2e", 0.7405, 0.25, 0.5503], ["In", "2e", 0.4731, 0.25, 0.3002], ["Ga", "2e", 0.8306, 0.25, 0.9998], ["Sb", "2e", 0.1321, 0.25, 0.6615]]}}, "notes_on_the_results": {"notes": ["The formation energy is relative to fcc Au, tetragonal In, α-Ga and rhombohedral Sb.", "No lower state came from starting with parallel spins."]}, "run_times": {"relaxation_and_ground_state": ["The learned potential PET-MAD, first guess at the structure, which DFT may not use (12 atoms): 15 s on 4 vCPUs (AMD EPYC).", "r²SCAN single point, 2 runs (12 atoms): 20 s (140 k-points, light settings) and 23 s (36 k-points, spin-polarised) on 4 vCPUs (Intel Xeon).", "r²SCAN single point, 3 runs (12 atoms): from 10 s (140 k-points, spin-polarised, light settings) to 24 s (378 k-points) on 16 vCPUs, summing to 44 s.", "r²SCAN relaxation, 2 runs (12 atoms, 6 steps): 17 s (168 k-points) and 54 s (378 k-points) on 16 vCPUs.", "r²SCAN single point with band energies (12 atoms, 180 k-points, bands at 265 k-points): 18 s on 16 vCPUs (AMD EPYC).", "r²SCAN single point with density of states (12 atoms, 80 k-points, 640-point k-mesh for the density of states): 25 s on 16 vCPUs (Intel Xeon).", "r²SCAN+SOC single point with density of states (12 atoms, 80 k-points, 640-point k-mesh for the density of states): 48 s on 16 vCPUs (AMD EPYC).", "Together these used 59 vCPU-minutes."]}}